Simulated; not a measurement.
{"formula": "TiC", "space_group": "Fm-3m", "property": "the elastic constants, and the bulk, shear and Young's moduli", "method": {"name": "small strains, starting from the crystal as relaxed in revPBE+D3", "program": "our DFT code", "run_in": "revPBE+D3", "as_run": ["Our DFT code strained the relaxed crystal, in revPBE+D3."], "in_general": "The cell is strained slightly along each independent direction, its atoms are relaxed, and the elastic constants are read from the stresses, in the ground state's own method and magnetic order. The moduli are Hill's means for a dense polycrystal at 0 K. They say how a perfect crystal gives at first, and nothing of when it yields or breaks. Our DFT code, VASP or ABINIT gives the forces and stresses, and our own scripts fit the constants to them. Outside our DFT code they also relax the atoms, and they correct VASP's stress for its cutoff."}, "notes": ["Our DFT code strained the relaxed crystal, in revPBE+D3."], "values": {"bulk_modulus_in_GPa": 271, "shear_modulus_in_GPa": 200, "Young's_modulus_in_GPa": 481}, "structure": {"cell": {"a": 4.27}, "sites": [["Ti", "4a", 0, 0, 0], ["C", "4b", 0.5, 0.5, 0.5]], "relaxed_in": "revPBE+D3", "starting_structure": "a measured one from the Crystallography Open Database"}, "notes_on_the_results": {"notes": ["Elastic constants in GPa (atoms relaxed under strains of about 2%): C₁₁ = 591, C₁₂ = 111, C₄₄ = 177.", "A polycrystal, by Hill's mean: bulk modulus 271 GPa, shear modulus 200 GPa, Young's modulus 481 GPa, Poisson's ratio 0.20."]}, "run_times": {"this_calculation": ["Our DFT code, revPBE+D3 relaxation in a fixed cell for the elastic constants, 2 runs (2 atoms, 27×27×27 k-mesh, 1 step): 2 to 7 s each on 16 vCPUs."]}}